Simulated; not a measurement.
{"material": "amorphous Hf₈₀Si₂₀ oxynitride with 48% N", "nominal_atomic_percent": {"Hf": 30.62, "N": 29.63, "O": 32.1, "Si": 7.65}, "how_its_cells_were_made": "The learned potential PET-MAD-S 1.6 cooled 6 melts of about 102 atoms (starting temperature 4300 to 4500 K) at 94 to 99 K/ps, with its pressure corrected to DFT's, to 45% of their starting temperature, and then to 300 K in a few ps. VASP, in r²SCAN+rVV10 without spin, then relaxed each glass's atoms and volume at 0 K. Springs kept the hot anions from pairing. So fast a quench leaves more disorder than a real glass has, and the composition may really crystallise or unmix.", "cell": "Number 1 of 6. One cell's values scatter about the glass's.", "atoms_in_the_cell": {"Hf": 31, "N": 30, "O": 33, "Si": 8}, "structure": {"method": "A learned potential's quench, last relaxed in r²SCAN+rVV10 by our DFT code.", "cubic_cell_side_angstrom": 11.058, "positions_angstrom": {"Hf": [[6.23, 11.04, 5.48], [3.7, 5.89, 3.42], [1.75, 1.26, 7.69], [10.96, 2.4, 10.3], [9.3, 1.12, 6.0], [0.53, 3.96, 5.54], [8.77, 8.9, 4.8], [0.13, 5.79, 8.57], [8.21, 0.75, 3.01], [5.31, 2.14, 3.26], [9.52, 6.53, 1.42], [2.98, 6.13, 7.15], [5.44, 7.69, 8.51], [10.18, 9.53, 7.5], [10.56, 10.54, 1.8], [6.34, 6.7, 2.07], [3.81, 9.28, 4.09], [3.83, 3.48, 5.69], [3.39, 6.17, 10.77], [8.42, 3.45, 1.12], [7.52, 5.87, 9.99], [1.91, 9.87, 9.94], [0.59, 10.5, 4.76], [7.97, 9.27, 10.26], [4.53, 9.05, 0.48], [1.7, 8.32, 1.73], [2.78, 0.42, 1.42], [9.0, 3.68, 8.06], [4.77, 0.34, 8.97], [0.99, 7.15, 4.98], [4.9, 3.73, 9.19]], "N": [[9.91, 0.31, 4.06], [1.05, 10.22, 0.63], [9.98, 3.08, 6.28], [3.79, 2.2, 1.87], [0.79, 5.8, 6.67], [1.33, 2.43, 0.87], [5.44, 6.87, 3.96], [5.1, 6.07, 9.68], [3.61, 10.84, 10.7], [8.41, 7.63, 2.8], [3.48, 9.7, 2.13], [7.45, 7.52, 8.65], [0.16, 0.24, 6.66], [2.91, 10.61, 7.93], [2.81, 5.31, 5.25], [2.47, 7.6, 3.54], [4.38, 6.49, 1.47], [0.6, 3.22, 3.54], [7.53, 5.31, 0.97], [8.51, 10.2, 6.43], [10.19, 4.47, 1.54], [8.64, 10.16, 1.23], [7.4, 10.0, 3.64], [6.43, 8.57, 1.19], [7.64, 7.5, 5.81], [0.1, 3.65, 8.79], [7.12, 2.35, 2.25], [2.75, 8.15, 10.88], [8.8, 2.5, 10.29], [10.8, 8.71, 5.45]], "O": [[2.53, 8.11, 6.08], [5.03, 0.14, 3.75], [1.15, 0.65, 2.85], [8.78, 7.47, 10.94], [4.17, 4.42, 7.45], [7.58, 1.4, 4.86], [1.06, 8.85, 8.23], [9.63, 9.76, 9.4], [5.08, 1.97, 5.43], [2.02, 2.66, 6.14], [4.59, 3.97, 3.82], [9.86, 7.43, 7.68], [5.54, 9.31, 9.7], [9.35, 5.31, 9.51], [0.84, 0.85, 9.43], [5.98, 2.03, 9.58], [3.5, 3.99, 10.84], [6.89, 4.23, 8.95], [3.65, 2.07, 8.55], [2.05, 5.88, 9.09], [5.13, 6.8, 6.68], [0.17, 5.71, 3.79], [7.29, 0.06, 9.85], [8.13, 1.78, 7.88], [5.39, 9.05, 5.45], [0.4, 6.94, 1.14], [0.22, 9.13, 2.95], [8.47, 5.33, 7.08], [2.13, 4.73, 1.94], [5.71, 10.96, 7.35], [2.58, 10.48, 4.93], [3.44, 8.0, 8.25], [10.05, 1.62, 1.71]], "Si": [[0.47, 4.63, 2.58], [7.61, 1.57, 9.45], [0.47, 2.07, 2.37], [5.98, 7.47, 5.43], [7.7, 9.1, 2.21], [8.34, 6.93, 7.27], [2.78, 3.33, 1.13], [2.5, 9.05, 7.43]]}}, "density": {"method": "The volume that VASP's r²SCAN+rVV10 gave after the learned potential's quench.", "known_error": "It was 4% from the measured density (root mean square) in 45 oxide glasses and dense films.", "g_per_cm3": 8.24}, "thermal_conductivity": {"method": "Calculated by the harmonic theory of Allen and Feldman, in r²SCAN+rVV10 without spin, by our plane-wave PAW DFT code. That relaxed the cell's atoms again at its volume, to 0.003 eV/Å, and found its force constants by perturbation theory, at 500 eV and Γ. They were interpolated to 4×4×4 wavevectors, with the long-ranged forces of the Born charges. A mode's diffusivity sums its couplings to the others by the heat flux, and we gave that sum's delta function a Gaussian's standard deviation of 1.2 meV, which is four spacings of the lower half of the modes. The modes have Bose–Einstein statistics, and the structure is frozen at every temperature. Anharmonicity, the long free paths of sound waves, any electrons' heat and a film's interfaces are left out.", "known_error": "It usually reads low, and it failed its check on films. For about 55 bulk oxide glasses at room temperature, it gave a median 0.8 of the measured value, and 0.65 to 1.1 for eight in ten. About a quarter of those were measured as diffusivities, which we multiplied by our own heat capacities. For 19 oxide and nitride films the median was 0.8 too, but that range was 0.5 to 1.6, and it predicted the changes between one laboratory's films no better than assuming none. In–Zn and In–Ga–Zn oxides read 0.45 to 0.75, and no oxide of Hf or Zr could be checked. Other temperatures are nearly unchecked, and the cold values can be much lower still, as Si₃N₄'s was at 100 K.", "at_300_k_w_per_m_k": 0.684, "along_x_y_and_z_at_300_k_w_per_m_k": [0.691, 0.688, 0.674], "by_temperature_w_per_m_k": {"100 K": 0.353, "150 K": 0.47, "200 K": 0.561, "250 K": 0.631, "300 K": 0.684, "400 K": 0.754, "500 K": 0.796, "600 K": 0.821}}, "dielectric_response": {"method": "Perturbation theory in r²SCAN+rVV10 by our DFT code, on a shifted 2×2×2 mesh, with the ions' part from the harmonic modes at Γ. One soft mode can dominate that part in a cell.", "known_error": "These weren't themselves checked against measurements. In 356 oxide cells both constants were a median 2% above those of a method in VASP, whose static constant erred by about 25% against measured oxides. That one was 1.6 to 1.8 times too high for five of nine films with much La or Zr, and only 0.4 to 0.6 of the four highest measured constants, those of Nb₂O₅, SrTa₂O₆, LaLuO₃ and a bismuth borate.", "electronic_dielectric_constant": 5.06, "static_dielectric_constant": 21.6, "mean_born_charges_e": {"Hf": 4.7, "N": -3.03, "O": -2.51, "Si": 3.53}}, "run_times": ["r²SCAN+rVV10 relaxation, perturbation theory with a field and Allen–Feldman sums in our DFT code (102 atoms): 685 s on 16 vCPUs (AMD EPYC)."]}